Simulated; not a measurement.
{"formula": "ZnMnCl4", "space_group": "P2/m", "property": "magnetic ordering temperature, exchange couplings and magnons", "method": {"name": "r²SCAN+U+rVV10 (U = 1.7 eV on Mn) fit to collinear orders' energies, with a classical Monte Carlo", "program": "The DFT code and UppASD 6.0.2", "known_error": "On oxides and fluorides with a U it was mostly too low, and came within a quarter of the measured ordering temperature for 7 of 9 in our first test but only 1 of 11 in a second, where it gave 0.1 to 2 times the measured one, and it was far too high for a ferromagnetic iodide."}, "notes": ["These values belong to the calculated collinear order, which may well not be the real one, and another order would have others.", "The couplings are from the energies of collinear orders, with the relaxed crystal held. 20 runs were made, in cells of up to 24 atoms. The k-meshes have 24 to 48 points.", "The Curie–Weiss temperature is much rougher than an ordering temperature, and can have the wrong sign where couplings compete.", "A coupling's neighbours are the number of such pairs that an atom of its first site has, on average.", "With the same couplings, quantum spins S would have mean-field and Curie–Weiss temperatures (S + 1)/S times as large as these classical ones.", "With a U the couplings and magnons may still be too strong. Classical spins order too low, which can hide that in the temperature.", "The remaining notes are on the crystal's structure and ground state.", "In our tests on five chlorides and bromides, the gap in r²SCAN with a U was up to 1.5 eV too narrow.", "r²SCAN+U+rVV10 can choose the wrong magnetic order, or give one to a crystal that really has none."], "caution": "Some of these results are doubtful; see the notes after them.", "structure": {"cell": {"a": 6.266, "b": 3.609, "c": 6.173, "beta": 109.65}, "sites": [["Zn", "1a", 0, 0, 0], ["Mn", "1e", 0.5, 0.5, 0], ["Cl", "2m", 0.2454, 0, 0.7619], ["Cl", "2n", 0.2369, 0.5, 0.2355]], "relaxed_in": "r²SCAN+U+rVV10 (U = 1.7 eV on Mn)", "starting_structure": "a calculated one from the Open Quantum Materials Database"}, "values": {"neel_temperature_K": null, "mean_field_temperature_K": null, "curie_weiss_temperature_K": -7.4, "model_keeps_the_order": null, "magnon_bandwidth_meV": null, "mean_spins_with_what_they_induce_μB": {"Mn": 5.0}, "chief_couplings": [{"pair": "Mn–Mn", "distance_Å": 3.61, "neighbours": 2, "spins": "parallel", "J_meV": 0.09}, {"pair": "Mn–Mn", "distance_Å": 6.27, "neighbours": 2, "spins": "opposed", "J_meV": -0.08}, {"pair": "Mn–Mn", "distance_Å": 7.15, "neighbours": 4, "spins": "parallel", "J_meV": -0.07}, {"pair": "Mn–Mn", "distance_Å": 7.17, "neighbours": 2, "spins": "opposed", "J_meV": -0.1}, {"pair": "Mn–Mn", "distance_Å": 7.23, "neighbours": 4, "spins": "opposed", "J_meV": -0.26}, {"pair": "Mn–Mn", "distance_Å": 7.23, "neighbours": 2, "spins": "parallel", "J_meV": -0.2}]}, "ground_state": {"method": "r²SCAN+U+rVV10", "program": "dft", "energy_above_hull_meV_per_atom": 13, "magnetic_order": "antiferromagnetic"}, "notes_on_the_results": {"notes": ["They are fitted to E = −Σ J e·e over pairs of unit vectors, so a positive J favours parallel spins. There are 7 couplings, out to 7.2 Å, which take in those of longer bonds. Of the couplings, 1 is too small to tell from none, and taken as none. The fit misses the energies by 0.05 meV per spin, where those energies span 1.5 meV per spin. So large a misfit could hide weak couplings that matter, so the results are rough.", "All of one atom's couplings add up to: Mn +0.88 meV. In such a sum each counts as positive where it favours this order. In the model, parallel spins lie 1.4 meV per spin above this order, with the structure held.", "Cooled in UppASD, the model ends in a spiral or canted state, 0.09 meV per spin below this order. That gain is 17.4% of the cooled state's energy. In that state the Mn–Mn pairs at 7.15 Å that are parallel in this order have a mean cosine of −0.92, and the Mn–Mn pairs at 7.17 Å that are opposed in this order have a mean cosine of +1.00. The gain is under twice what the fit misses its own energies by, so it doesn't show which state is really lower.", "In a classical Monte Carlo (UppASD) the cooled state orders at 2.0 K, against 4.1 K in mean field. Since that state isn't the collinear order that was calculated, neither of its temperatures is given as a value. In one direction the order has next to no stiffness, so the Monte Carlo's figure depends much on the shape of the sample that was simulated, and isn't given as a value."]}, "run_times": {"this_property": ["r²SCAN+U+rVV10 single point, 14 runs (12 atoms, spin-polarised): from 20 s (48 k-points) to 26 s (40 k-points) on 4 vCPUs (Intel Xeon), summing to 5.5 min.", "r²SCAN+U+rVV10 single point, 6 runs (24 atoms, 24 k-points, spin-polarised): 12 to 24 s each on 16 vCPUs (Intel Xeon), summing to 1.7 min.", "UppASD, classical Heisenberg Monte Carlo temperature scan with the model's ground state (2 spins and 16 couplings per cell, supercells of some thousands of spins): 38 s on 16 vCPUs (AMD EPYC).", "Together these used 59 vCPU-minutes."]}}